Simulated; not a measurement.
{"step": "SiBr3I* → SiBr3* + I*", "face": "tetragonal MoSi₂(112)", "about": "Part of a network of reactions for the thermal atomic layer deposition of MoSi2 on itself. The slab was cut from the crystal at rev-vdW-DF2's lattice (a = 3.215, c = 7.867 Å), and is 8.3 Å thick, with its lowest 57% of atoms held and Si outermost. In rev-vdW-DF2 it had the lowest surface energy of 19 endings of 9 low-index faces that aren't polar, each in its smallest cell, at chemical potentials midway between those of the film's equilibria with its two neighbouring solids. In rev-vdW-DF2's tests of this slab with Cl, CO and an adatom, a finer k-mesh than the energies' moved an energy of adsorption by up to 0.02 eV (1.8%), a wider cell (where the site was the same) by 0.03 eV (2.3%), and more held layers by 0.09 eV (7.4%), where the percentages are of those energies' mean size. Its outer atoms shift off their symmetric places, in patterns that lie within 0.02 eV a cell of one another. The film is taken to be this form of the crystal, though it may grow in another, or be amorphous.", "method": "Plane-wave PAW DFT in our DFT code. rev-vdW-DF2 made the structures and vibrations, from starts that learned potentials proposed, and r²SCAN+rVV10, optB88-vdW and RPBE are single points on those structures. optB88-vdW is close kin to rev-vdW-DF2, so their agreement shows little, and RPBE has no dispersion, so it binds large fragments too weakly. A star marks what is adsorbed. Each fragment is alone in its cell on a clean face, where a film that grows is crowded and rough. Energies are electronic, with no zero-point energy unless they say so. The slab is Mo24Si60, with its lowest 48 atoms held, in a cell of 1.24 nm² by 27.5 Å, with a dipole correction. Its k-mesh is 2×2 shifted for structures and 3×3 for energies, which are extrapolated from a Gaussian smearing of 0.2 eV. Each energy had a search for lower electronic states. rev-vdW-DF2's also tested for a magnet, and the other methods have spin only where it found one. Wavenumbers are with the slab held still, so by the reduced mass the stretch of a bond to one of its atoms is too low, by up to about half where that atom is much the lighter. Reactants and products are each at their lowest found, and apart, from runs that aren't among those timed here. For a metal complex that any cycle doses, a whole silane, H2, O2, O3 and N2O, that is only among the forms in which it lands from the gas. Free molecules and solids were relaxed in rev-vdW-DF2 too, in cells and meshes of their own, and each method has one cutoff for them and the slab. Atoms count as bonded within 1.22 times the sum of their covalent radii plus 0.1 Å, and hollows of different stacking aren't told apart.", "search": "The learned potential PET-MAD began 18 scans and 40 guesses with the bonds half made, and refined the lowest, which it also tried at 24 other places. Another learned potential climbed from 32 copies of the lowest tops. A second search began from a low pose of SiBr3I* that DFT had relaxed, and DFT also tried pulling that apart. DFT tried 8 of the lowest paths, and a lower one may exist. Moves between sites and conformers are taken to be faster than the step. One calculator jumped between all these structures, which is the likely cause of any warning on its trajectory's energy.", "known_errors": ["Against 15 barriers of small molecules on Ru, Rh, Ir and NiAl, derived from measurements (three are those of functionals that match molecular beams, one of them RPBE), the mean absolute error was 0.41 eV (46% of the mean size) in rev-vdW-DF2, 0.50 (55%) in r²SCAN+rVV10, 0.35 (39%) in optB88-vdW and 0.16 (18%) in RPBE. On average rev-vdW-DF2 put the 7 from the gas 0.56 eV (77%) too low, the 5 splittings on the surface 0.29 eV (31%) too low and the 3 recombinations 0.28 eV (22%) too high. In rev-vdW-DF2, 29 differences between them of over 0.2 eV (0.87 on average) were 58% off, and 86% had the right sign. So rev-vdW-DF2 missed our pass mark (0.2 eV and 25%, with differences under 50% off and 85% right in sign). RPBE met it. Trends between faces are barely tested. No measured case had a halogen, a precursor or a large ligand, or was on Mo or a silicide.", "A random 162 steps were searched again on PET-MAD alone, about three times as hard and from another seed. In rev-vdW-DF2 its top was over 0.1 eV lower (about 14% of a typical barrier) in 24, and that much higher in 11. Only 10 of the lower ones were converged saddles that lead to the products, and those were at most 0.5 eV lower.", "As a test of the program alone, VASP made r²SCAN+rVV10 single points on the same structures for 1099 steps of smaller fragments without spin. Its barriers differed from our DFT code's by a mean 0.004 eV (0.6% of their mean size), and by at most 0.03."], "outcome": "The top is a saddle that was converged on DFT's forces, with a negative curvature along its mode. DFT relaxations from its two sides gave the structures before and after it. Those could stop at 0.05 eV/Å, so either may be a shelf and no true minimum.", "top_above_the_reactants_eV": {"r²SCAN+rVV10": 0.53, "optB88-vdW": 0.48, "RPBE": 0.53}, "top_above_the_free_molecule_eV": {"rev-vdW-DF2": -0.58, "r²SCAN+rVV10": -0.33, "optB88-vdW": -0.69, "RPBE": 0.72, "range": "1.41 eV, 243% of their mean size (0.36 eV without RPBE)", "signs": "differ, but only by RPBE's"}, "reaction_energy_eV": {"r²SCAN+rVV10": -1.55, "optB88-vdW": -1.23, "RPBE": -1.52, "signs": "agree"}, "rates": {"about": "By transition-state theory, at kT/h over the highest in free energy of the top and the two sides, with no tunnelling, diffusion or count of equivalent paths. Where two fragments meet, a constant is per site, and is to be multiplied by both coverages. The adsorbate's atoms vibrate harmonically on a rigid slab, with imaginary modes and those under 50 cm⁻¹ raised to that, which understates the entropy of what is loosely bound.", "°C": [200, 300, 400], "forward": {"rev-vdW-DF2_zero_point_change_to_the_top_eV": -0.01, "rev-vdW-DF2_prefactor_over_the_top_at_300_°C_per_s": "3.0e+12", "log10_rate_constant_per_s": {"rev-vdW-DF2": [7.5, 8.4, 9.0], "r²SCAN+rVV10": [6.9, 7.9, 8.6], "optB88-vdW": [7.4, 8.3, 8.9], "RPBE": [6.9, 7.9, 8.6], "range": [0.6, 0.5, 0.4], "range_without_RPBE": [0.6, 0.5, 0.4]}}, "backward": {"rev-vdW-DF2_zero_point_change_to_the_top_eV": -0.04, "rev-vdW-DF2_prefactor_over_the_top_at_300_°C_per_s": "1.3e+13", "log10_rate_constant_per_s": {"rev-vdW-DF2": [-4.5, -1.4, 0.8], "r²SCAN+rVV10": [-8.6, -4.8, -2.1], "optB88-vdW": [-4.7, -1.6, 0.6], "RPBE": [-8.4, -4.6, -1.9], "range": [4.1, 3.4, 2.9], "range_without_RPBE": [4.1, 3.4, 2.9]}}, "from_the_gas": {"about": "Of an ideal gas that is trapped at every collision, and then either leaves or takes this step, on 15 sites a nm².", "collisions_per_site_and_s_at_10_Pa": [4100.0, 3700.0, 3400.0], "log10_chance_per_collision": {"rev-vdW-DF2": [0.0, 0.0, -0.2], "r²SCAN+rVV10": [-0.9, -1.2, -1.5], "optB88-vdW": [0.0, 0.0, 0.0], "RPBE": [-12.0, -10.4, -9.3], "range": [12.0, 10.4, 9.3], "range_without_RPBE": [0.9, 1.2, 1.5]}}}, "in_rev-vdW-DF2": {"apart": {"SiBr3I*": "Br to 1 Si; I to 1 Si", "SiBr3*": "Si to 1 Si", "I*": "I to 1 Si"}, "along_the_path": {"before": {"parting_Si2–I5_Å": 2.9, "bonded": "Br to 1 Si; I to 1 Si"}, "top": {"eV_against_the_top_on_the_structures_mesh": 0.0, "parting_Si2–I5_Å": 3.51, "bonded": "Br to 1 Si; I to 1 Mo and 1 Si"}, "after": {"eV_against_the_top_on_the_structures_mesh": -1.56, "parting_Si2–I5_Å": 4.79, "bonded": "Si to 1 Si; I to 1 Si"}}, "at_the_top": {"bonds_to_the_slab_Å": {"Br3–Si(s)": [2.39], "I5–Si(s)": [2.78], "I5–Mo(s)": [3.28]}, "own_bonds_Å": {"Br1–Si2": 2.29, "Si2–Br3": 2.72, "Si2–Br4": 2.33}, "bader_charge_e": -0.9, "bader_charges_e": {"Br1": -0.6, "Si2": 1.17, "Br3": -0.53, "Br4": -0.61, "I5": -0.32}, "work_function_eV": {"clean": 4.58, "with_it": 5.23}, "d_band_centre_of_the_bonded_atoms_when_clean_eV": -0.28, "largest_move_of_a_slab_atom_Å": 0.24, "wavenumbers_cm-1": "33i 17 29 30 37 44 50 55 80 84 108 122 193 319 364"}}, "notes": ["SiBr3I* is taken as it lands from the gas, with no full bond from its Si to the slab. A form with one may be much lower, and may be the one in which it lands on another face.", "In RPBE the reactant lies above the free molecule at this structure, so that method's rates here mean little."], "run_times": ["a search for a fragment's poses with the learned potential PET-MAD (89 atoms): 532 s on 16 vCPUs (AMD EPYC).", "a search for a step's saddles with the learned potential PET-MAD, 2 runs (89 atoms): 1,152 to 1,559 s each on 16 vCPUs (AMD EPYC).", "rev-vdW-DF2 search for a saddle and its ends in our DFT code, with the learned potential PET-MAD choosing the steps, 4 runs (89 atoms): 426 to 3,969 s each on 16 vCPUs (AMD EPYC, Intel Xeon).", "rev-vdW-DF2 relaxation of a slab in our DFT code (84 atoms): 23 s on 16 vCPUs (AMD EPYC).", "rev-vdW-DF2 single point on a slab in our DFT code, with a search for lower electronic states, 3 runs (84 to 89 atoms): 18 to 257 s each on 16 vCPUs (AMD EPYC).", "r²SCAN+rVV10 single point on a slab in our DFT code, with a search for lower electronic states, 2 runs (84 to 89 atoms): 123 to 342 s each on 16 vCPUs (AMD EPYC, Intel Xeon).", "optB88-vdW single point on a slab in our DFT code, with a search for lower electronic states, 2 runs (84 to 89 atoms): 34 to 114 s each on 16 vCPUs (AMD EPYC, Intel Xeon).", "RPBE single point on a slab in our DFT code, with a search for lower electronic states, 2 runs (84 to 89 atoms): 23 to 38 s each on 16 vCPUs (AMD EPYC).", "searches for saddles and their ends with a learned potential, and not DFT (89 atoms): 26 s on one shared H100.", "rev-vdW-DF2 force constants of an adsorbate by finite differences in our DFT code (89 atoms): 427 s on 16 vCPUs (AMD EPYC)."]}